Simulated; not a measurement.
{"formula": "Sr6YAl(BO3)6", "space_group": "R-3", "property": "electronic permittivity and Born charges", "method": {"name": "HSE06 perturbation theory, with the ions held, on the structure from r²SCAN", "program": "dft", "known_error": "In our tests of HSE06 on 19 crystals without moments, the electronic permittivity was typically 2% from the measured one, and at worst 35% too low."}, "notes": ["The indices and the reflectance, at normal incidence, hold well below the gap and above the vibrations, and the polarisability is by Clausius and Mossotti's relation. A single permittivity is a mean over directions, and the single index and the reflectance follow from the mean electronic permittivity. The principal indices are listed lowest first, and the birefringence is their spread.", "Tensors have x along a and y in the plane of a and b, and a Born tensor is that of the atom at its site's listed position, with a row for each direction of the field. An element's sites are numbered in the structure's order.", "The structure's stability wasn't tested in HSE06.", "The remaining notes are on the crystal's structure and ground state.", "The gap in r²SCAN is typically 20 to 30% too narrow, by our tests."], "values": {"electronic_permittivity": 2.92, "refractive_index": 1.71, "principal_refractive_indices": [1.703, 1.703, 1.72], "birefringence": 0.016, "reflectance_below_the_gap": 0.068, "electronic_polarisability_Å3_per_formula_unit": 36.2, "electronic_permittivity_tensor": [[2.9, 0, 0], [0, 2.9, 0], [0, 0, 2.96]], "born_charges_e": [{"site": "Sr", "mean": 2.51, "tensor": [[2.59, 0.18, 0.1], [0.16, 2.57, 0.08], [0.12, 0.01, 2.37]]}, {"site": "Y", "mean": 3.72, "tensor": [[3.47, -0.22, 0], [0.22, 3.47, 0], [0, 0, 4.22]]}, {"site": "Al", "mean": 3.19, "tensor": [[3.06, -0.04, 0], [0.04, 3.06, 0], [0, 0, 3.45]]}, {"site": "B", "mean": 2.02, "tensor": [[2.11, -0.78, -0.21], [-0.91, 1.43, -0.4], [-0.31, -0.44, 2.52]]}, {"site": "O1", "mean": -1.85, "tensor": [[-2.06, 0.42, -0.17], [0.55, -1.9, 0.23], [-0.15, 0.22, -1.6]]}, {"site": "O2", "mean": -1.95, "tensor": [[-2.03, -0.05, -0.41], [-0.1, -1.76, -0.09], [-0.44, -0.05, -2.06]]}, {"site": "O3", "mean": -1.88, "tensor": [[-1.58, 0.1, -0.09], [0.09, -1.56, 0.42], [-0.07, 0.43, -2.5]]}]}, "structure": {"cell": {"a": 12.164, "c": 9.089}, "sites": [["Sr", "18f", 0.042, 0.4725, 0.3045], ["Y", "3a", 0, 0, 0], ["Al", "3b", 0, 0, 0.5], ["B", "18f", 0.0573, 0.1901, 0.244], ["O", "18f", 0.0088, 0.2633, 0.195], ["O", "18f", 0.0312, 0.8701, 0.151], ["O", "18f", 0.0413, 0.1494, 0.3884]], "relaxed_in": "r²SCAN", "starting_structure": "a calculated one from the Materials Cloud three-dimensional crystals database, as copied in the data set Massive Atomic Diversity"}, "ground_state": {"method": "r²SCAN", "program": "dft", "energy_above_hull_meV_per_atom": 0, "magnetic_order": "none"}, "run_times": {"this_property": ["HSE06 single point (32 atoms, 2×2×2 k-mesh): 15 s on 16 vCPUs (AMD EPYC).", "HSE06 DFPT permittivity and Born charges with their ground state (32 atoms, 2×2×2 k-mesh): 5.2 min on 16 vCPUs (AMD EPYC).", "Together these used 87 vCPU-minutes."]}}